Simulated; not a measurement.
{"formula": "AlF3", "space_group": "Pm-3m", "property": "Seebeck coefficient against doping and temperature", "of": {"carriers": "holes"}, "method": {"name": "Boltzmann equation at a constant relaxation time, on HSE06's bands with spin–orbit coupling, as our own script fitted them to its levels and r²SCAN's", "program": "The DFT code and BoltzTraP2 26.3.1"}, "notes": ["BoltzTraP2 interpolated the bands from 108 k-points that symmetry leaves distinct, and misses further points near the edges by about 1 meV.", "Each mass is that of one parabolic band with as many holes and the same conductivity or Seebeck coefficient.", "While one sign of carrier conducts, the coefficient depends on how the relaxation time changes with energy, and not on its length. The second set of values has scattering in proportion to the density of states, which in doped crystals missed measurements by more, nearly always falling short, and sometimes had the wrong sign.", "Doping only moves the Fermi level in the static crystal's bands, which is crude at 10²¹ per cm³. Phonon drag and polarons are left out, and whether the crystal can be so doped or so heated isn't calculated.", "The remaining notes are on the crystal's structure and ground state.", "A real form can lie above another if it is made at high pressure or temperature. DFT can also misrank two forms, as r²SCAN puts rutile above anatase, and hcp Co above bcc.", "The gap of a halide in r²SCAN is typically 25 to 35% too narrow, by our tests."], "caution": "Some of these results are doubtful; see the notes after them.", "structure": {"cell": {"a": 3.596}, "sites": [["Al", "1a", 0, 0, 0], ["F", "3d", 0.5, 0, 0]], "relaxed_in": "r²SCAN", "starting_structure": "a calculated one from the Materials Project"}, "values": {"net_doping_per_cm3": [1e+18, 1e+19, 1e+20, 1e+21], "seebeck_coefficient_microvolt_per_K": {"300 K": [796, 598, 400, 203], "600 K": [858, 660, 462, 264], "900 K": [892, 694, 496, 298]}, "seebeck_coefficient_with_scattering_by_density_of_states_microvolt_per_K": {"300 K": [771, 573, 376, 190], "600 K": [847, 649, 451, 255], "900 K": [882, 684, 485, 287]}, "conductivity_over_relaxation_time_1e18_per_ohm_m_s": {"300 K": [0.0099, 0.099, 0.99, 9.8], "600 K": [0.0095, 0.095, 0.95, 9.4], "900 K": [0.0091, 0.091, 0.91, 9.0]}, "fermi_level_below_the_valence_band_top_eV": {"300 K": [-0.17, -0.11, -0.05, 0.01], "600 K": [-0.4, -0.28, -0.16, -0.03], "900 K": [-0.64, -0.46, -0.28, -0.1]}, "conductivity_mass_in_electron_masses": {"300 K": [2.8, 2.8, 2.8, 2.9], "600 K": [3.0, 3.0, 3.0, 3.0], "900 K": [3.1, 3.1, 3.1, 3.1]}, "seebeck_mass_in_electron_masses": {"300 K": [10, 10, 10, 9.9], "600 K": [8.4, 8.4, 8.4, 8.2], "900 K": [7.3, 7.3, 7.3, 7.2]}, "highest_power_factor_over_relaxation_time_1e10_W_per_m_K2_s": {"300 K": 41, "600 K": 65, "900 K": 80}, "doping_at_that_power_factor_per_cm3": {"300 K": 1e+21, "600 K": 1e+21, "900 K": 1e+21}, "seebeck_coefficient_at_that_power_factor_microvolt_per_K": {"300 K": 203, "600 K": 264, "900 K": 298}, "gap_of_these_bands_eV": 10.11}, "ground_state": {"method": "r²SCAN", "program": "dft", "energy_above_hull_meV_per_atom": 10, "magnetic_order": "none"}, "notes_on_the_results": {"notes": ["The bands are r²SCAN's, corrected by a fit to HSE06's own levels at 58 k-points. Near the edges the fit misses a point that is left out of it by about 2 meV, on average.", "The bands have a gap of 10.11 eV, against a gap of 8.65 eV in r²SCAN with spin–orbit coupling.", "Within 0.3 eV of their top, the valence bands have maxima at R (one valley, shared by 2 bands) and at R (one valley, 0.04 eV lower). Valleys with a barrier of under 15 meV between them count as one.", "The highest power factor is sought among the dopings of 10¹⁷ to 10²¹ per cm³ that give the coefficient the carriers' own sign, and leave the Fermi level within 0.5 eV of the gap. At 300, 600 and 900 K it is still rising at one of those limits.", "The remaining notes are on the crystal's structure and ground state.", "The crystal's relaxation began in space group P321 with 12 atoms in the primitive cell, and ended within 0.03 Å of the higher symmetry of space group Pm-3m.", "The crystal lies 10 meV per atom above another structure of this formula, a measured one (COD 1000467) in space group R-3c."], "on_the_method": {"known_error": "In our only tests with gaps over 1 eV in r²SCAN, on three oxides and TiCoSb, whose gaps reach 2.2 eV, it fell short of all 14 measured coefficients, typically by a third."}}, "run_times": {"this_property": ["r²SCAN+SOC single point with band energies, 4 runs (4 atoms, 256 k-points): from 4 s (bands at 10 k-points) to 8 s (bands at 96 k-points) on 4 vCPUs (AMD EPYC), summing to 23 s.", "Gaussian-process model of a hybrid's correction to the bands, 3 runs: 2 s each on 4 vCPUs (AMD EPYC), summing to 6 s.", "HSE06+SOC single point with band energies, 2 runs (4 atoms, 108 k-points, light settings): 13 s (bands at 28 k-points) and 13 s (bands at 20 k-points) on 16 vCPUs (AMD EPYC).", "BoltzTraP2, band interpolation and Boltzmann transport (4 atoms, 7 bands, 108 irreducible k-points): 9 s on 4 vCPUs (AMD EPYC).", "BoltzTraP2, band interpolation and search for valleys (4 atoms, 7 bands, 108 irreducible k-points): 4 s on 4 vCPUs (AMD EPYC).", "Together these used 9.7 vCPU-minutes."]}}